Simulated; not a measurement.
{"material": "LuS", "structure_type": "space group Fm-3m", "space_group": "Fm-3m (225)", "method": "Plane-wave PAW DFT, on a perfect, fully ordered crystal. r²SCAN, PBEsol and RPBE each relaxed it at 0 K within its space group, and searched its primitive cell for a lower electronic or magnetic state. Each keeps its own lattice. The main method is r²SCAN, whose lattice and moments any further method takes, with no such search. Spin–orbit coupling is left out unless it's named. Each film or square line is a flawless single crystal at 295 K, with the bulk's bands, and with walls that are assumed to scatter every electron diffusely. Grain boundaries, liners, surface states and confinement are left out, so the narrowest widths only show that model's limit. It's solved in the relaxation-time approximation, in which each state takes the transport time of the nearest patch of the Fermi surface in the bulk's full Boltzmann solution for scattering by phonons. A mean is over 192 evenly spread orientations, as for long grains in series.", "lab_check": "This model passed its lab check on elemental metals' films. With diffuse faces the main method differed from 16 measured rises in resistivity of thin single-crystal films, of 6 elemental metals and nearly all from one laboratory, by 39% on average (12 too low), where our limit for passing is 50%, and gave about half of the one magnet's. It differed from 12 less certain values by a factor of 1.5 on average. An earlier study of this model missed a stricter limit on more films. Lines are unchecked. No compound has a firm check.", "conventional_cell_by_method": {"r²SCAN": {"a_A": 5.3614}, "PBEsol": {"a_A": 5.3077}, "RPBE": {"a_A": 5.4362}}, "primitive_cell_in_r²SCAN": {"vectors_A": [[0.0, 2.6807, 2.6807], [2.6807, 0.0, 2.6807], [2.6807, 2.6807, 0.0]], "fractional_sites": [["Lu", 0.0, 0.0, 0.0], ["S", 0.5, 0.5, 0.5]]}, "doubts": ["Some of these results are doubtful; see the notes after them."], "largest_difference_from_a_fuller_solution_on_the_Cartesian_axes_at_5_to_20_nm_percent": {"r²SCAN": 0.6, "PBEsol": 0.7, "RPBE": 0.6, "r²SCAN with spin–orbit coupling": 0.6}, "widths_nm": [2, 3, 4, 5, 7, 10, 15, 20, 30, 50], "mean_resistivity_uohm_cm": {"r²SCAN": {"bulk": 26.2, "film": [49.5, 41.7, 37.7, 35.3, 32.5, 30.4, 28.9, 28.2, 27.5, 27.0], "line": [73.7, 57.3, 49.1, 44.2, 38.7, 34.6, 31.6, 30.2, 28.8, 27.7]}, "PBEsol": {"bulk": 19.1, "film": [41.7, 34.3, 30.5, 28.2, 25.4, 23.4, 21.9, 21.1, 20.4, 19.9], "line": [65.9, 50.0, 42.0, 37.1, 31.7, 27.6, 24.6, 23.1, 21.7, 20.6]}, "RPBE": {"bulk": 34.7, "film": [59.1, 50.8, 46.5, 44.0, 41.1, 39.0, 37.4, 36.7, 36.0, 35.4], "line": [83.9, 66.7, 58.2, 53.1, 47.4, 43.3, 40.2, 38.7, 37.3, 36.2]}, "r²SCAN with spin–orbit coupling": {"bulk": 27.8, "film": [51.6, 43.6, 39.5, 37.0, 34.2, 32.1, 30.5, 29.8, 29.1, 28.6], "line": [76.2, 59.5, 51.1, 46.1, 40.5, 36.3, 33.3, 31.8, 30.4, 29.3]}}, "least_and_most_of_the_orientations_tried_in_r²SCAN_uohm_cm": {"film": {"5 nm": [32.2, 38.8], "10 nm": [29.1, 31.9], "20 nm": [27.6, 28.8]}, "line": {"5 nm": [38.9, 47.4], "10 nm": [32.3, 35.9], "20 nm": [29.1, 30.7]}}, "by_top_face_in_r²SCAN_uohm_cm": {"(001), with the current along [110]": {"film": {"5 nm": 32.2, "10 nm": 29.1, "20 nm": 27.6}, "line": {"5 nm": 44.7, "10 nm": 34.8, "20 nm": 30.2}}, "(001), with the current at right angles to [110]": {"film": {"5 nm": 32.2, "10 nm": 29.1, "20 nm": 27.6}, "line": {"5 nm": 44.7, "10 nm": 34.8, "20 nm": 30.2}}, "(110), with the current along [1-10]": {"film": {"5 nm": 38.8, "10 nm": 31.9, "20 nm": 28.8}, "line": {"5 nm": 44.7, "10 nm": 34.8, "20 nm": 30.2}}, "(110), with the current at right angles to [1-10]": {"film": {"5 nm": 33.0, "10 nm": 29.4, "20 nm": 27.7}, "line": {"5 nm": 38.9, "10 nm": 32.4, "20 nm": 29.2}}, "(111), with the current along [10-1]": {"film": {"5 nm": 36.9, "10 nm": 31.1, "20 nm": 28.5}, "line": {"5 nm": 45.1, "10 nm": 35.1, "20 nm": 30.4}}, "(111), with the current at right angles to [10-1]": {"film": {"5 nm": 36.9, "10 nm": 31.1, "20 nm": 28.5}, "line": {"5 nm": 45.2, "10 nm": 35.1, "20 nm": 30.4}}}, "mean_resistivity_of_a_10_nm_line": {"range_across_methods_as_percent_of_their_mean": 44.0, "over_copper's_in_the_same_functional": {"r²SCAN": 4.26, "PBEsol": 3.44, "RPBE": 4.99, "r²SCAN with spin–orbit coupling": 4.47}}, "mean_resistivity_of_a_5_nm_line": {"range_across_methods_as_percent_of_their_mean": 35.0, "over_copper's_in_the_same_functional": {"r²SCAN": 3.05, "PBEsol": 2.59, "RPBE": 3.44, "r²SCAN with spin–orbit coupling": 3.18}}, "notes_on_the_results": {"doubts": ["In r²SCAN, RPBE and r²SCAN with spin–orbit coupling the program warned that its phonons hadn't converged with their meshes."]}, "run_times": ["r²SCAN relaxation of the crystal, with a search for lower electronic states, in the DFT code (2 atoms): 38 s on 32 vCPUs (Intel Xeon).", "PBEsol relaxation of the crystal, with a search for lower electronic states, in the DFT code (2 atoms): 16 s on 32 vCPUs (Intel Xeon).", "RPBE relaxation of the crystal, with a search for lower electronic states, in the DFT code (2 atoms): 35 s on 32 vCPUs (Intel Xeon).", "r²SCAN phonons and phonon-limited resistivity, in the DFT code (2 atoms): 224 s on 32 vCPUs (AMD EPYC).", "PBEsol phonons and phonon-limited resistivity, in the DFT code (2 atoms): 247 s on 32 vCPUs (AMD EPYC 9755).", "RPBE phonons and phonon-limited resistivity, in the DFT code (2 atoms): 189 s on 32 vCPUs (AMD EPYC).", "r²SCAN with spin–orbit coupling phonons and phonon-limited resistivity, in the DFT code (2 atoms): 1,237 s on 32 vCPUs (Intel Xeon)."]}